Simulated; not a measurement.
{"formula": "KZn4(PO4)3", "space_group": "Pccn", "property": "refractive index and optical absorption", "method": {"name": "r²SCAN by independent particles, moved to HSE06's gap, without excitons, local fields, phonons or spin–orbit coupling", "program": "dft", "known_error": "In our tests on 54 crystals with direct gaps over 1.2 eV, it missed the refractive index measured below the gap by 3% on average, while Abbe numbers were about a quarter too high, and absorption near the edge was often only half the measured."}, "notes": ["The remaining notes are on the crystal's structure and ground state.", "The gap in r²SCAN is typically 20 to 30% too narrow, by our tests."], "values": {"refractive_index_at_long_wavelengths": 1.59, "electronic_permittivity": 2.54, "refractive_index_at_589_nm": 1.61, "refractive_index_at_589_nm_by_polarisation": {"along a": 1.61, "along b": 1.6, "along c": 1.61}, "birefringence_at_long_wavelengths": 0.013, "birefringence_at_589_nm": 0.014, "abbe_number": 69, "onset_of_direct_absorption_at_1_per_μm_eV": 6.52, "onset_above_band_gap_eV": 0.97, "onset_of_direct_absorption_at_10_per_μm_eV": 7.14, "direct_absorption_at_589_nm_per_μm": 0, "efficiency_of_an_ideal_solar_cell_0.5_μm_thick_by_direct_absorption_percent": 0.0}, "structure": {"cell": {"a": 8.166, "b": 13.817, "c": 9.625}, "sites": [["K", "4c", 0.25, 0.25, 0.1915], ["Zn", "8e", 0.0868, 0.6454, 0.4967], ["Zn", "8e", 0.1056, 0.5509, 0.1922], ["P", "4d", 0.25, 0.75, 0.2538], ["P", "8e", 0.2449, 0.0657, 0.4335], ["O", "8e", 0.0968, 0.7378, 0.3428], ["O", "8e", 0.1181, 0.0876, 0.3212], ["O", "8e", 0.1322, 0.1498, 0.9358], ["O", "8e", 0.1593, 0.5293, 0.3919], ["O", "8e", 0.1674, 0.0528, 0.5758], ["O", "8e", 0.2362, 0.6601, 0.6555]], "relaxed_in": "r²SCAN", "starting_structure": "a measured one from the Crystallography Open Database"}, "ground_state": {"method": "r²SCAN", "program": "dft", "energy_above_hull_meV_per_atom": 0, "magnetic_order": "none"}, "notes_on_the_results": {"notes": ["Every transition is moved up by 1.32 eV, which makes the least direct gap 5.56 eV, as in HSE06. That is also its band gap.", "The transition across r²SCAN's least direct gap, at Γ, is forbidden or nearly so: its Kane energy 2|p|²/m is under 0.01 eV. The first transition at that point whose mean Kane energy is 1 eV or more lies 1.09 eV higher.", "Direct absorption that is under 1 per μm, but can still matter in a thick piece, begins at the least direct gap of 5.56 eV.", "Some polarisation reaches 1 per μm at 6.45 eV, and at 6.57 eV all of them do, a spread of 0.12 eV. By axis, it is first reached at 6.48 eV along a, 6.57 eV along b and 6.45 eV along c.", "Up to 13 eV, the mean ε₂, smoothed by 0.1 eV, has a peak of 1.3 at 9.0 eV.", "The onsets share the error of HSE06's gap. In our tests on crystals other than halides to which it gave 4 to 6 eV, HSE06 missed 14 measured band gaps by 0.4 eV on average, nearly always too narrow, and 28 edges of absorption by as much, either way."]}, "run_times": {"this_property": ["HSE06 single point with band energies (80 atoms, 4 k-points, bands at 7 k-points): 2.8 min on 32 vCPUs (Intel Xeon).", "r²SCAN single point with independent-particle optics (80 atoms, 18 k-points, 521 bands, k·p interpolation between the k-points): 3.1 min on 16 vCPUs (Intel Xeon).", "r²SCAN single point with independent-particle optics (80 atoms, 18 k-points, 1 k-point for the optics, 135 empty bands): 1.7 min on 16 vCPUs (Intel Xeon).", "Together these used 2.8 vCPU-hours."]}}